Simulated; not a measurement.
{"formula": "AgP2", "space_group": "P2_1/c", "property": "Seebeck coefficient against doping and temperature", "of": {"carriers": "holes"}, "method": {"name": "Boltzmann equation at a constant relaxation time, on HSE06's bands with spin–orbit coupling, as our own script fitted them to its levels and r²SCAN's", "program": "The DFT code and BoltzTraP2 26.3.1", "known_error": "In our tests on 16 doped crystals with gaps under 1 eV in r²SCAN, it missed 66 measured coefficients by 20 μV/K in the median, and nine in ten by under 70."}, "notes": ["BoltzTraP2 interpolated the bands from 449 k-points that symmetry leaves distinct, and misses further points near the edges by about 4 meV.", "Each mass is that of one parabolic band with as many holes and the same conductivity or Seebeck coefficient.", "The values without an axis are for grains of all orientations side by side. In so low a symmetry the axes are the conductivity's principal ones, which are found anew at each doping and temperature.", "While one sign of carrier conducts, the coefficient depends on how the relaxation time changes with energy, and not on its length. The second set of values has scattering in proportion to the density of states, which in doped crystals missed measurements by more, nearly always falling short, and sometimes had the wrong sign.", "Doping only moves the Fermi level in the static crystal's bands, which is crude at 10²¹ per cm³. Phonon drag and polarons are left out, and whether the crystal can be so doped or so heated isn't calculated."], "caution": "Some of these results are doubtful; see the notes after them.", "structure": {"cell": {"a": 6.212, "b": 5.083, "c": 7.842, "beta": 113.36}, "sites": [["Ag", "4e", 0.142, 0.0494, 0.4016], ["P", "4e", 0.276, 0.7298, 0.6998], ["P", "4e", 0.4114, 0.0942, 0.0843]], "relaxed_in": "r²SCAN", "starting_structure": "a measured one from the Crystallography Open Database"}, "values": {"net_doping_per_cm3": [1e+18, 1e+19, 1e+20, 1e+21], "seebeck_coefficient_microvolt_per_K": {"300 K": [400, 209, 81, 40], "600 K": [514, 320, 163, 76], "900 K": [600, 405, 230, 105]}, "seebeck_coefficient_with_scattering_by_density_of_states_microvolt_per_K": {"300 K": [350, 164, 15, -1], "600 K": [434, 239, 66, 5], "900 K": [493, 297, 116, 16]}, "seebeck_coefficient_by_axis_microvolt_per_K": {"best conducting": {"300 K": [394, 204, 75, 37], "600 K": [505, 311, 156, 68], "900 K": [590, 395, 220, 95]}, "second": {"300 K": [399, 209, 80, 37], "600 K": [510, 316, 158, 73], "900 K": [592, 398, 221, 103]}, "third": {"300 K": [433, 242, 105, 54], "600 K": [564, 369, 202, 95], "900 K": [652, 459, 274, 127]}}, "conductivity_over_relaxation_time_1e18_per_ohm_m_s": {"300 K": [0.075, 0.74, 6.5, 46], "600 K": [0.067, 0.66, 6.0, 44], "900 K": [0.058, 0.58, 5.4, 40]}, "conductivity_over_relaxation_time_by_axis_1e18_per_ohm_m_s": {"best conducting": {"300 K": [0.11, 1.1, 8.7, 59], "600 K": [0.094, 0.92, 8.0, 54], "900 K": [0.078, 0.77, 7.0, 49]}, "second": {"300 K": [0.096, 0.95, 8.4, 53], "600 K": [0.086, 0.84, 7.6, 50], "900 K": [0.072, 0.72, 6.6, 46]}, "third": {"300 K": [0.018, 0.19, 2.5, 28], "600 K": [0.023, 0.23, 2.6, 27], "900 K": [0.025, 0.25, 2.6, 26]}}, "undoped_seebeck_coefficient_microvolt_per_K": {"600 K": 74, "900 K": 86}, "undoped_seebeck_coefficient_with_scattering_by_density_of_states_microvolt_per_K": {"600 K": 321, "900 K": 274}, "undoped_seebeck_coefficient_by_axis_microvolt_per_K": {"best conducting": {"600 K": 266, "900 K": 200}, "second": {"600 K": 184, "900 K": 130}, "third": {"600 K": -527, "900 K": -215}}, "undoped_conductivity_over_relaxation_time_1e18_per_ohm_m_s": {"600 K": 3e-05, "900 K": 0.0033}, "undoped_conductivity_over_relaxation_time_by_axis_1e18_per_ohm_m_s": {"best conducting": {"600 K": 3.7e-05, "900 K": 0.004}, "second": {"600 K": 3.6e-05, "900 K": 0.0039}, "third": {"600 K": 1.8e-05, "900 K": 0.0021}}, "undoped_carriers_of_each_sign_per_cm3": {"600 K": 250000000000000.0, "900 K": 3.2e+16}, "fermi_level_below_the_valence_band_top_eV": {"300 K": [-0.06, 0.01, 0.14, 0.39], "600 K": [-0.17, -0.05, 0.11, 0.37], "900 K": [-0.32, -0.14, 0.06, 0.34]}, "conductivity_mass_in_electron_masses": {"300 K": [0.38, 0.38, 0.43, 0.61], "600 K": [0.42, 0.42, 0.47, 0.64], "900 K": [0.48, 0.49, 0.52, 0.7]}, "seebeck_mass_in_electron_masses": {"300 K": [0.48, 0.48, 0.6, 1.4], "600 K": [0.58, 0.6, 0.74, 1.3], "900 K": [0.77, 0.78, 0.89, 1.3]}, "highest_power_factor_over_relaxation_time_1e10_W_per_m_K2_s": {"300 K": 7.5, "600 K": 25, "900 K": 45}, "doping_at_that_power_factor_per_cm3": {"300 K": 1e+21, "600 K": 8e+20, "900 K": 7e+20}, "seebeck_coefficient_at_that_power_factor_microvolt_per_K": {"300 K": 40, "600 K": 85, "900 K": 120}, "with_a_coefficient_of_at_least_100_microvolt_per_K": {"highest_power_factor_over_relaxation_time_1e10_W_per_m_K2_s": {"300 K": 3.7, "600 K": 25}, "doping_at_that_power_factor_per_cm3": {"300 K": 5e+19, "600 K": 5e+20}, "seebeck_coefficient_at_that_power_factor_microvolt_per_K": {"300 K": 102, "600 K": 101}}, "gap_of_these_bands_eV": 1.23}, "ground_state": {"method": "r²SCAN", "program": "dft", "energy_above_hull_meV_per_atom": 0, "magnetic_order": "none"}, "notes_on_the_results": {"notes": ["The bands are r²SCAN's, corrected by a fit to HSE06's own levels at 41 k-points. Near the edges the fit misses a point that is left out of it by about 5 meV, on average.", "The bands have a gap of 1.23 eV, against a gap of 0.81 eV in r²SCAN with spin–orbit coupling.", "Within 0.3 eV of their top, the valence bands have maxima at the zone-boundary point k = (0.5, 0, 0) (one valley) and at a point near k = (0, 0.33, 0) (2 valleys, 0.17 eV lower). Here k is in the reciprocal axes of the conventional cell. Valleys with a barrier of under 15 meV between them count as one.", "The undoped values hang on the gap, and the coefficient above all on the assumption that electrons and holes have the same relaxation time. At 600 and 900 K they hold only for a perfect crystal, since a real one's defects can outnumber so few carriers. At 600 K the coefficient can be tens of μV/K off, since the sums count no state over 18 kT from the Fermi level. At 300 K the gap is too wide for the sums to give them.", "The highest power factor is sought among the dopings of 10¹⁷ to 10²¹ per cm³ that give the coefficient the carriers' own sign, and leave the Fermi level within 0.5 eV of the gap. At 300 K it is still rising at one of those limits. At 300 and 600 K its coefficient is under 100 μV/K in size, so the carriers' own conduction of heat would leave a poor thermoelectric.", "The remaining notes are on the crystal's structure and ground state.", "At its size, the gap in r²SCAN is typically 20 to 40% too narrow, by our tests, and can be under half the real one."]}, "run_times": {"this_property": ["r²SCAN+SOC single point with band energies, 8 runs (12 atoms, 72 k-points): from 11 s (bands at 11 k-points) to 33 s (bands at 95 k-points) on 16 vCPUs (AMD EPYC), summing to 3.1 min.", "Gaussian-process model of a hybrid's correction to the bands, 3 runs: 1 s each on 4 vCPUs (Intel Xeon), summing to 3 s.", "HSE06+SOC single point with band energies, 2 runs (12 atoms, 24 k-points, light settings): 2.0 min (bands at 18 k-points) and 2.1 min (bands at 12 k-points) on 16 vCPUs (AMD EPYC).", "BoltzTraP2, band interpolation and Boltzmann transport (12 atoms, 8 bands, 449 irreducible k-points): 5 s on 4 vCPUs (Intel Xeon).", "BoltzTraP2, band interpolation and search for valleys (12 atoms, 8 bands, 449 irreducible k-points): 3 s on 4 vCPUs (Intel Xeon).", "Together these used 1.9 vCPU-hours."]}}